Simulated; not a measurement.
{"formula": "TmCr4Al8", "space_group": "I4/mmm", "property": "Bader charges", "method": {"name": "r²SCAN, with Bader's analysis of the density", "program": "our DFT code", "known_error": "In our tests on ten compounds of lanthanides with 4f in the core, our DFT code's charge on the lanthanide was 0.03 to 0.08 e higher than VASP's, and no other element's differed by more."}, "notes": ["Sites are numbered by element in the order of the structure's list, and are given only where an element's atoms differ by 0.05 e or more.", "A Bader charge is not an oxidation state: in a salt it's usually smaller, and in an alloy it also counts how the atoms share the space.", "Our own script averages the atoms' charges, and gives any maximum of the density on a bond between two like atoms of a non-metal or metalloid to those atoms.", "Electrons between the atoms, as in an electride, count as an atom's unless the density has a maximum there.", "The remaining notes are on the crystal's structure and ground state.", "Tm is calculated as trivalent, with its 4f electrons held in the core, so their moment and levels are left out. Its PAW file is pslibrary's, regenerated with an added f projector that was set by agreement with VASP.", "r²SCAN puts the magnetic metals Cr, Fe and Co too low in energy beside many of their compounds, so one that has been made can seem unstable, most of all where that element is among its competing phases.", "r²SCAN can give a metal moments that are too large, or that the real one lacks, and can choose the wrong order."], "structure": {"cell": {"a": 8.976, "c": 5.179}, "sites": [["Tm", "2a", 0, 0, 0], ["Cr", "8f", 0.25, 0.25, 0.25], ["Al", "8i", 0.3479, 0, 0], ["Al", "8j", 0.2754, 0.5, 0]], "relaxed_in": "r²SCAN", "starting_structure": "a calculated one from the Materials Project"}, "values": {"mean_charges_e": {"Tm": 1.52, "Cr": -0.56, "Al": 0.09}, "charges_of_unlike_sites_e": {"Al1": 0.16, "Al2": 0.02}, "mean_basin_volumes_Å3": {"Tm": 16.4, "Cr": 16.8, "Al": 15.6}}, "ground_state": {"method": "r²SCAN", "program": "our DFT code", "energy_above_hull_meV_per_atom": 2, "magnetic_order_without_4f_moments": "antiferromagnetic"}, "run_times": {"this_property": ["Our DFT code, r²SCAN single point with Bader charges (26 atoms, 250 k-points, spin-polarised): 53 s on 16 vCPUs (AMD EPYC)."]}}